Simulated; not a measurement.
{"formula": "Ba3GaBi3", "space_group": "Cmce", "property": "electric field gradients and quadrupole couplings", "method": {"name": "r²SCAN+rVV10", "program": "dft", "known_error": "In our tests on 74 crystals, 83 quadrupole couplings of various elements lay typically 10% from the measured ones, and within 25% four times in five, though small ones can be far off."}, "notes": ["The gradients are for atoms at rest. Vzz is the tensor's principal value of largest size. A coupling is the size of eQVzz/h, for the isotope's tabulated quadrupole moment Q (Stone, IAEA, INDC(NDS)-0833, 2021, and for Bi arXiv:2503.19488). A site's number counts its element's sites in the structure's order. The gradients are calculated with harder PAW data than usual, which can change the gradients at elements other than Bi by about a tenth.", "Spin–orbit coupling is left out, which can move the gradients at and beside Bi. In our tests it moved some heavy elements' by next to nothing, and Bi's in Bi₂Se₃ by over half.", "The remaining notes are on the crystal's structure and ground state.", "The ground state's band edges weren't searched for again with spin–orbit coupling, so its gap with that may be too wide. The ground state's two gaps alone don't show whether spin–orbit coupling has inverted the bands.", "Without spin–orbit coupling, the gap in r²SCAN+rVV10 of a compound of Pb, Bi or Po can be far wider than the real one, as it is in PbTe and Bi₂Te₃."], "structure": {"cell": {"a": 21.532, "b": 7.276, "c": 14.325}, "sites": [["Ba", "8f", 0, 0.197, 0.1421], ["Ba", "16g", 0.1729, 0.2031, 0.873], ["Ga", "8d", 0.413, 0, 0], ["Bi", "8f", 0, 0.2044, 0.394], ["Bi", "16g", 0.1607, 0.2079, 0.6225]], "relaxed_in": "r²SCAN+rVV10", "starting_structure": "a calculated one from the Alexandria database"}, "values": {"sites": {"Ba1": {"Vzz_1e21_V_per_m2": -4.98, "asymmetry": 0.71, "isotope": "137Ba", "quadrupole_coupling_size_MHz": 28.4, "highest_NQR_line_MHz": 15.4}, "Ba2": {"Vzz_1e21_V_per_m2": 4.4, "asymmetry": 0.45, "isotope": "137Ba", "quadrupole_coupling_size_MHz": 25.1, "highest_NQR_line_MHz": 13.0}, "Ga": {"Vzz_1e21_V_per_m2": -1.73, "asymmetry": 0.66, "isotope": "69Ga", "quadrupole_coupling_size_MHz": 7.15, "highest_NQR_line_MHz": 3.82}, "Bi1": {"Vzz_1e21_V_per_m2": -58.6, "asymmetry": 0.44, "Vzz_axis": "at 89° to its shortest bond (to Ga)", "isotope": "209Bi", "quadrupole_coupling_size_MHz": 598, "highest_NQR_line_MHz": 98.1}, "Bi2": {"Vzz_1e21_V_per_m2": 66.0, "asymmetry": 0.15, "Vzz_axis": "towards a neighbouring Ga", "isotope": "209Bi", "quadrupole_coupling_size_MHz": 674, "highest_NQR_line_MHz": 112}}}, "ground_state": {"method": "r²SCAN+rVV10", "program": "dft", "energy_above_hull_meV_per_atom": 0, "magnetic_order": "none"}, "notes_on_the_results": {"notes": ["By Löwdin's projections, Bi1's p orbital along the axis of Vzz holds 1.42 electrons, and the two across it 1.11 each on average; Bi2's p orbital along the axis of Vzz holds 1.03 electrons, and the two across it 1.39 each on average. These counts move charge from anions to cations, so they compare only between sites with like neighbours, and to about 0.03 electron. In our tests such counts followed large changes of a gradient, but not always those of about 10%."]}, "run_times": {"this_property": ["r²SCAN+rVV10 single point with electric field gradients (28 atoms, 45 k-points, 800 eV cutoff): 2.3 min on 16 vCPUs (AMD EPYC).", "r²SCAN+rVV10 single point (28 atoms, 45 k-points): 45 s on 16 vCPUs (AMD EPYC).", "Together these used 49 vCPU-minutes."]}}